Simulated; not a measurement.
{"step": "SiBr3Cl* → SiBr3* + Cl*", "face": "C49-TiSi₂(021)", "about": "Part of a network of reactions for the thermal atomic layer deposition of TiSi2 on itself. The slab was cut from the crystal at rev-vdW-DF2's lattice (a = 3.537, b = 13.585, c = 3.572 Å), and is 8.6 Å thick, with its lowest 56% of atoms held and Si outermost. In rev-vdW-DF2 it had the lowest surface energy, by only 0.1%, of 34 endings of 9 low-index faces that aren't polar, each in its smallest cell, at chemical potentials midway between those of the film's equilibria with its two neighbouring solids. In rev-vdW-DF2's tests of this slab with Cl, CO and an adatom, a finer k-mesh than the energies' moved an energy of adsorption by up to 0.010 eV (0.7%), a wider cell (where the site was the same) by 0.01 eV (0.8%), and more held layers by 0.04 eV (3.3%), where the percentages are of those energies' mean size. By rev-vdW-DF2's static energies this ending would take up more Si even at the film's Si-poor limit, so a lone fragment here binds to a face that would probably be partly covered. The solid TiSi2 of a cycle's reactions is the usual form, against which this one's static energy is -0.015 eV an atom in rev-vdW-DF2. The film is taken to be this form of the crystal, though it may grow in another, or be amorphous.", "method": "Plane-wave PAW DFT in our DFT code. rev-vdW-DF2 made the structures and vibrations, from starts that learned potentials proposed, and r²SCAN+rVV10, optB88-vdW and RPBE are single points on those structures. optB88-vdW is close kin to rev-vdW-DF2, so their agreement shows little, and RPBE has no dispersion, so it binds large fragments too weakly. A star marks what is adsorbed. Each fragment is alone in its cell on a clean face, where a film that grows is crowded and rough. Energies are electronic, with no zero-point energy unless they say so. The slab is Ti30Si60, with its lowest 50 atoms held, in a cell of 1.36 nm² by 27.5 Å, with a dipole correction. Its k-mesh is 2×2 shifted for structures and 3×3 for energies, which are extrapolated from a Gaussian smearing of 0.2 eV. Each energy had a search for lower electronic states. rev-vdW-DF2's also tested for a magnet, and the other methods have spin only where it found one. Wavenumbers are with the slab held still, so by the reduced mass the stretch of a bond to one of its atoms is too low, by up to about half where that atom is much the lighter. Reactants and products are each at their lowest found, and apart, from runs that aren't among those timed here. For a metal complex that any cycle doses, a whole silane, H2, O2, O3 and N2O, that is only among the forms in which it lands from the gas. Free molecules and solids were relaxed in rev-vdW-DF2 too, in cells and meshes of their own, and each method has one cutoff for them and the slab. Atoms count as bonded within 1.22 times the sum of their covalent radii plus 0.1 Å, and hollows of different stacking aren't told apart.", "search": "The learned potential PET-MAD began 36 scans and 80 guesses with the bonds half made, and refined the lowest. Another learned potential climbed from 32 copies of the lowest tops. DFT tried 4 of the lowest paths, and a lower one may exist. Moves between sites and conformers are taken to be faster than the step. One calculator jumped between all these structures, which is the likely cause of any warning on its trajectory's energy.", "known_errors": ["Against 15 barriers of small molecules on Ru, Rh, Ir and NiAl, derived from measurements (three are those of functionals that match molecular beams, one of them RPBE), the mean absolute error was 0.41 eV (46% of the mean size) in rev-vdW-DF2, 0.50 (55%) in r²SCAN+rVV10, 0.35 (39%) in optB88-vdW and 0.16 (18%) in RPBE. On average rev-vdW-DF2 put the 7 from the gas 0.56 eV (77%) too low, the 5 splittings on the surface 0.29 eV (31%) too low and the 3 recombinations 0.28 eV (22%) too high. In rev-vdW-DF2, 29 differences between them of over 0.2 eV (0.87 on average) were 58% off, and 86% had the right sign. So rev-vdW-DF2 missed our pass mark (0.2 eV and 25%, with differences under 50% off and 85% right in sign). RPBE met it. Trends between faces are barely tested. No measured case had a halogen, a precursor or a large ligand, or was on Mo or a silicide.", "A random 162 steps were searched again on PET-MAD alone, about three times as hard and from another seed. In rev-vdW-DF2 its top was over 0.1 eV lower (about 14% of a typical barrier) in 24, and that much higher in 11. Only 10 of the lower ones were converged saddles that lead to the products, and those were at most 0.5 eV lower.", "As a test of the program alone, VASP made r²SCAN+rVV10 single points on the same structures for 1099 steps of smaller fragments without spin. Its barriers differed from our DFT code's by a mean 0.004 eV (0.6% of their mean size), and by at most 0.03."], "outcome": "The top is a saddle that was converged on DFT's forces, with a negative curvature along its mode. DFT relaxations from its two sides gave the structures before and after it. Those could stop at 0.05 eV/Å, so either may be a shelf and no true minimum.", "top_above_the_reactants_eV": {"rev-vdW-DF2": 0.51, "r²SCAN+rVV10": 0.7, "optB88-vdW": 0.56, "RPBE": 0.89, "range": "0.38 eV, 57% of their mean size (0.19 eV without RPBE)"}, "top_above_the_free_molecule_eV": {"rev-vdW-DF2": 0.07, "r²SCAN+rVV10": 0.26, "optB88-vdW": 0.01, "RPBE": 1.12, "range": "1.11 eV, 304% of their mean size (0.25 eV without RPBE)", "signs": "too near zero to tell"}, "reaction_energy_eV": {"rev-vdW-DF2": -1.27, "r²SCAN+rVV10": -1.36, "optB88-vdW": -1.21, "RPBE": -0.68, "range": "0.68 eV, 60% of their mean size (0.15 eV without RPBE)", "signs": "agree"}, "rates": {"about": "By transition-state theory, at kT/h over the highest in free energy of the top and the two sides, with no tunnelling, diffusion or count of equivalent paths. Where two fragments meet, a constant is per site, and is to be multiplied by both coverages. The adsorbate's atoms vibrate harmonically on a rigid slab, with imaginary modes and those under 50 cm⁻¹ raised to that, which understates the entropy of what is loosely bound.", "°C": [200, 300, 400], "forward": {"rev-vdW-DF2_zero_point_change_to_the_top_eV": -0.03, "rev-vdW-DF2_prefactor_over_the_top_at_300_°C_per_s": "3.0e+12", "log10_rate_constant_per_s": {"rev-vdW-DF2": [7.3, 8.2, 8.9], "r²SCAN+rVV10": [5.3, 6.5, 7.5], "optB88-vdW": [6.7, 7.8, 8.5], "RPBE": [3.2, 4.9, 6.0], "range": [4.1, 3.3, 2.9], "range_without_RPBE": [2.0, 1.7, 1.4]}}, "backward": {"rev-vdW-DF2_zero_point_change_to_the_top_eV": -0.02, "rev-vdW-DF2_prefactor_over_the_top_at_300_°C_per_s": "4.0e+12", "log10_rate_constant_per_s": {"rev-vdW-DF2": [-6.3, -2.9, -0.6], "r²SCAN+rVV10": [-9.2, -5.4, -2.7], "optB88-vdW": [-6.1, -2.8, -0.5], "RPBE": [-3.9, -1.0, 1.0], "range": [5.3, 4.4, 3.7], "range_without_RPBE": [3.1, 2.6, 2.2]}}, "from_the_gas": {"about": "Of an ideal gas that is trapped at every collision, and then either leaves or takes this step, on 15 sites a nm².", "collisions_per_site_and_s_at_10_Pa": [4600.0, 4200.0, 3900.0], "log10_chance_per_collision": {"rev-vdW-DF2": [-5.7, -5.3, -5.1], "r²SCAN+rVV10": [-7.6, -7.0, -6.5], "optB88-vdW": [-5.0, -4.8, -4.6], "RPBE": [-16.8, -14.5, -12.9], "range": [11.8, 9.7, 8.3], "range_without_RPBE": [2.6, 2.2, 1.9]}}}, "in_rev-vdW-DF2": {"apart": {"SiBr3Cl*": "no bond to the slab", "SiBr3*": "Si to 1 Si", "Cl*": "Cl to 1 Si and 1 Ti"}, "along_the_path": {"before": {"eV_against_the_top_on_the_structures_mesh": -0.47, "parting_Cl1–Si2_Å": 2.04, "bonded": "no bond to the slab"}, "top": {"eV_against_the_top_on_the_structures_mesh": 0.0, "parting_Cl1–Si2_Å": 2.31, "bonded": "Cl to 1 Ti"}, "after": {"eV_against_the_top_on_the_structures_mesh": -1.57, "parting_Cl1–Si2_Å": 4.27, "bonded": "Cl to 1 Si and 1 Ti; Si to 1 Si"}}, "at_the_top": {"bonds_to_the_slab_Å": {"Cl1–Ti(s)": [2.54]}, "own_bonds_Å": {"Cl1–Si2": 2.31, "Si2–Br3": 2.25, "Si2–Br4": 2.25, "Si2–Br5": 2.27}, "bader_charge_e": -0.41, "bader_charges_e": {"Cl1": -0.65, "Si2": 2.05, "Br3": -0.61, "Br4": -0.61, "Br5": -0.59}, "work_function_eV": {"clean": 4.95, "with_it": 5.24}, "d_band_centre_of_the_bonded_atoms_when_clean_eV": 1.01, "largest_move_of_a_slab_atom_Å": 0.21, "wavenumbers_cm-1": "71i 9 16 27 47 57 81 102 106 133 156 216 342 388 421", "structure_Å": "Cl1 0.00 0.00 1.48; Si2 1.71 0.72 2.86; Br3 3.39 -0.74 3.19; Br4 0.48 0.53 4.74; Br5 2.38 2.89 2.94; Ti(s) 0.22 0.75 -0.94"}}, "notes": ["SiBr3Cl* is taken as it lands from the gas, with no full bond from its Si to the slab. A form with one may be much lower, and may be the one in which it lands on another face.", "In RPBE the reactant lies above the free molecule at this structure, so that method's rates here mean little."], "run_times": ["a search for a fragment's poses with the learned potential PET-MAD (95 atoms): 645 s on 16 vCPUs (Intel Xeon).", "a search for a step's saddles with the learned potential PET-MAD (95 atoms): 4,450 s on 16 vCPUs (Intel Xeon).", "rev-vdW-DF2 search for a saddle and its ends in our DFT code, with the learned potential PET-MAD choosing the steps, 3 runs (95 atoms): 512 to 4,987 s each on 16 vCPUs (AMD EPYC, Intel Xeon).", "rev-vdW-DF2 relaxation of a slab in our DFT code (90 atoms): 52 s on 16 vCPUs (Intel Xeon).", "rev-vdW-DF2 single point on a slab in our DFT code, with a search for lower electronic states, 3 runs (90 to 95 atoms): 22 to 954 s each on 16 vCPUs (AMD EPYC, Intel Xeon).", "r²SCAN+rVV10 single point on a slab in our DFT code, with a search for lower electronic states, 2 runs (90 to 95 atoms): 124 to 162 s each on 16 vCPUs (AMD EPYC).", "optB88-vdW single point on a slab in our DFT code, with a search for lower electronic states, 2 runs (90 to 95 atoms): 68 to 256 s each on 16 vCPUs (Intel Xeon).", "RPBE single point on a slab in our DFT code, with a search for lower electronic states, 2 runs (90 to 95 atoms): 38 to 65 s each on 16 vCPUs (AMD EPYC).", "searches for saddles and their ends with a learned potential, and not DFT (95 atoms): 14 s on one shared H100.", "rev-vdW-DF2 relaxation of a held top in our DFT code, with the learned potential PET-MAD choosing the steps (95 atoms): 78 s on 16 vCPUs (AMD EPYC).", "rev-vdW-DF2 force constants of an adsorbate by finite differences in our DFT code (95 atoms): 1,239 s on 16 vCPUs (Intel Xeon)."]}